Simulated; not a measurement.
{"formula": "CuSCN", "space_group": "R3m", "property": "large polarons", "method": {"name": "r²SCAN, by Fröhlich's model and Feynman's solution of it, from the band masses, the Born charges and the vibrations at Γ", "program": "dft", "known_error": "In our tests on six simple semiconductors and halides, the electrons' coupling lay within 20% of the value that follows from measurements in five (listed by Devreese, arXiv:cond-mat/0004497) and was half of it in CuCl (whose measured phonon we took from memory), and holes, edges of d or f bands and compounds of Pb, Bi or Po weren't tested."}, "notes": ["Masses are in electron masses, at the polar phonons' energy from each band edge, and α is the Fröhlich coupling. The model leaves out short-range forces, which can trap a carrier whatever its α.", "Here k is in the reciprocal vectors of the cell that is given.", "The remaining notes are on the crystal's structure and ground state.", "r²SCAN puts Cu's and Ag's filled d levels too high, so such a compound's gap is typically 0.6 to 1.1 eV too narrow, and can close."], "values": {"electron_frohlich_coupling": 1.2, "electron_polaron_binding_meV": 22, "electron_polaron_mass_m_e": 2.1, "hole_frohlich_coupling": 0.909, "hole_polaron_binding_meV": 17, "hole_polaron_mass_m_e": 1.0, "mean_longitudinal_polar_phonon_meV": 18}, "structure": {"cell": {"a": 3.788, "c": 16.378}, "sites": [["Cu", "3a", 0, 0, 0], ["C", "3a", 0, 0, 0.1861], ["N", "3a", 0, 0, 0.115], ["S", "3a", 0, 0, 0.2876]], "relaxed_in": "r²SCAN", "starting_structure": "a calculated one from the Materials Project"}, "ground_state": {"method": "r²SCAN", "program": "dft", "energy_above_hull_meV_per_atom": 286, "magnetic_order": "none"}, "notes_on_the_results": {"notes": ["ε∞ is 4.60 and ε₀ is 5.35, and 1/ε∞ − 1/ε₀, as a mean over directions, is 0.0344. The longitudinal polar modes that screen most lie at about 16 meV.", "Electrons, at a point near k = (0.44, 0, 0.92): the conductivity mass is 1.7, and α uses ⟨√m⟩² = 1.4. Summed over the polar modes, α is 1.20, and with a mean phonon of 18 meV the length √(ħ/2mω) is 12.5 Å. The polaron is bound by 22.1 meV, and its mass is 2.1. By direction and band, the masses run from about 0.65 to 2.8 or more, so one mass stands for them only roughly. At 0.28 Å⁻¹ from this edge the band is still within 0.04 eV of it, where even the heaviest fitted mass would put it 0.11 eV away. So the band is flatter along that way than the model takes it to be, or has another valley there, and these carriers' values are rough.", "Holes, at the zone-boundary point k = (0, 0, 1.5): the conductivity mass is 0.86, and α uses ⟨√m⟩² = 0.88, over 2 bands. Summed over the polar modes, α is 0.91, and with a mean phonon of 18 meV the length √(ħ/2mω) is 15.4 Å. The polaron is bound by 16.9 meV, and its mass is 1.0. By direction and band, the masses run from about 0.40 to 2.7 or more, so one mass stands for them only roughly.", "Each band within 0.12 eV of an edge is calculated out to 0.4 Å⁻¹ from it, and interpolated smoothly between the calculated directions. The conductivity mass is from the carriers' mean squared speed in those bands, by Boltzmann's weights. Their kT is set to two fifths of the phonons' energy, so that a parabolic band's current would be carried at that energy.", "For the coupling and the range of masses, a band is taken as a parabola in each direction, which understates α and the polaron's mass where it flattens further out. Where it doesn't reach the phonons' energy, the parabola is fitted where it comes nearest to that, and is rough. In the coupling, a split-off band counts by its Boltzmann factor at 300 K, or is left out if it's over 0.04 eV away and flat in some direction. A polaron's mass is the conductivity mass times the factor that Feynman's whole solution gives for the ellipsoid that best fits its band."]}, "run_times": {"this_property": ["r²SCAN DFPT Γ-point phonons, permittivity and Born charges with their ground state (4 atoms, 196 k-points, 256-point k-mesh for the field's response in a reduced basis): 2.8 min on 4 vCPUs (AMD EPYC).", "r²SCAN single point with band energies, 2 runs (4 atoms, 196 k-points): 4 s (bands at 56 k-points) and 10 s (bands at 197 k-points) on 4 vCPUs (AMD EPYC).", "Together these used 12 vCPU-minutes."]}}